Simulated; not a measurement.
{"formula": "Ca2CdOsO6", "space_group": "R3", "property": "plasma frequency and Fermi velocity", "method": {"name": "r²SCAN", "program": "The DFT code and BoltzTraP2 26.3.1", "known_error": "In our tests on 28 metals, its plasma frequencies missed the measured ones by 13% in the median and were mostly too high, most of all in the magnets Fe and FeSn, at 1.7 and 2.6 times the measured."}, "notes": ["BoltzTraP2 interpolated the bands from 690 irreducible k-points. The sums over the Fermi surface are at 300 K, without spin–orbit coupling. The plasma frequency is Drude's, unscreened. All electrons are taken to have one mean free path λ, which isn't calculated. Correlations that make electrons heavier are left out.", "These are the figures of the magnetic order that is given, and can change much with that order.", "The remaining notes are on the crystal's structure and ground state.", "Without a U, r²SCAN can turn an insulating oxide or halide with moments into a metal.", "The magnetic orders were compared without spin–orbit coupling, which is strong on Os, and can change which is lowest.", "r²SCAN can give a metal moments that are too large, or that the real one lacks, and can choose the wrong order."], "caution": "The crystal's structure or ground state is in some doubt; see the notes after the results.", "values": {"plasma_frequency_eV": 0.52, "rms_fermi_velocity_1e5_m_per_s": 0.74, "resistivity_times_mean_free_path_1e-16_ohm_m2": 145, "lowest_plasma_frequency_eV": 0.45, "highest_plasma_frequency_eV": 0.64, "resistivity_times_mean_free_path_along_best_axis_1e-16_ohm_m2": 98.3, "resistivity_times_mean_free_path_along_worst_axis_1e-16_ohm_m2": 190, "spin_polarisation_of_current_percent": 100}, "structure": {"cell": {"a": 5.633, "c": 14.202}, "sites": [["Ca", "3a", 0, 0, 0], ["Ca", "3a", 0, 0, 0.4957], ["Cd", "3a", 0, 0, 0.2255], ["Os", "3a", 0, 0, 0.7136], ["O", "9b", 0.0212, 0.4082, 0.45], ["O", "9b", 0.0806, 0.6979, 0.2944]], "relaxed_in": "r²SCAN", "starting_structure": "a calculated one from the Alexandria database"}, "ground_state": {"method": "r²SCAN", "program": "dft", "energy_above_hull_meV_per_atom": 22, "magnetic_order": "ferromagnetic"}, "notes_on_the_results": {"notes": ["The plasma frequency is 0.45 eV in the ab plane and 0.64 along c, with a root mean square of 0.52.", "The resistivity times λ is 190 × 10⁻¹⁶ Ω m² in the ab plane and 98.3 along c, with a harmonic mean of 145.", "The mean plasma frequency is 0.52 eV for the majority spin and 0.00 eV for the minority spin, which add in squares. In these sums the two spins have 0.25 and 0.00 states per eV and atom. With one relaxation time, the current's spin polarisation is 100%, in favour of the majority spin.", "The remaining notes are on the crystal's structure and ground state.", "The Os ions lie on a symmetry axis and, by a rough count from the net moment, may have their d level partly filled. Uniform strains that split it led to no clearly lower state, but no run started from a Jahn–Teller distortion that alternates from ion to ion. So r²SCAN could have missed a gap that needs such a distortion, or an order of the orbitals or charges."]}, "run_times": {"this_property": ["r²SCAN single point with band energies, 5 runs (10 atoms, 1,024 k-points, spin-polarised): from 15 s (bands at 90 k-points) to 87 s (bands at 320 k-points) on 16 vCPUs, summing to 4.5 min.", "BoltzTraP2, band interpolation and Boltzmann transport, 3 runs (10 atoms, 3 bands): from 2 s (90 irreducible k-points) to 4 s (690 irreducible k-points) on 4 vCPUs (Intel Xeon), summing to 9 s.", "Together these used 72 vCPU-minutes."]}}